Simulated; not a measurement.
{"formula": "Fe7Sb10O18Cl8", "space_group": "P-1", "property": "a calculation that gave no result", "of": {"calculation": "magnetocrystalline anisotropy", "settings": {"functional": "r2SCAN", "self-consistent": false}}, "method": {"name": "magnetocrystalline anisotropy, for the crystal as relaxed in r²SCAN+U+rVV10 (U = 2.5 eV on Fe)", "program": "dft"}, "notes": ["The remaining notes are on the crystal's structure and ground state.", "In our tests on oxides, the gap in r²SCAN with a U missed measured ones by 0.5 eV on average, and was about as often too wide as too narrow.", "r²SCAN+U+rVV10 can choose the wrong magnetic order, or give one to a crystal that really has none."], "caution": "The crystal's structure or ground state is in some doubt; see the notes after the results.", "structure": {"cell": {"a": 9.662, "b": 9.853, "c": 9.884, "alpha": 72.37, "beta": 63.73, "gamma": 65.47}, "sites": [["Fe", "1a", 0, 0, 0], ["Fe", "2i", 0.0179, 0.863, 0.6426], ["Fe", "2i", 0.3384, 0.5871, 0.4691], ["Fe", "2i", 0.3538, 0.7064, 0.7326], ["Sb", "2i", 0.0194, 0.7627, 0.3276], ["Sb", "2i", 0.2974, 0.3442, 0.7962], ["Sb", "2i", 0.3254, 0.481, 0.0921], ["Sb", "2i", 0.3317, 0.9756, 0.4237], ["Sb", "2i", 0.3415, 0.8722, 0.1268], ["O", "2i", 0.0659, 0.0787, 0.5465], ["O", "2i", 0.104, 0.9039, 0.1449], ["O", "2i", 0.2242, 0.0274, 0.2694], ["O", "2i", 0.262, 0.705, 0.2945], ["O", "2i", 0.2658, 0.7972, 0.5564], ["O", "2i", 0.3585, 0.3473, 0.9634], ["O", "2i", 0.4003, 0.4957, 0.6584], ["O", "2i", 0.4398, 0.6146, 0.9128], ["O", "2i", 0.4911, 0.8226, 0.2574], ["Cl", "2i", 0.0294, 0.6093, 0.6354], ["Cl", "2i", 0.0702, 0.7244, 0.9244], ["Cl", "2i", 0.2747, 0.9841, 0.777], ["Cl", "2i", 0.359, 0.3237, 0.4417]], "relaxed_in": "r²SCAN+U+rVV10 (U = 2.5 eV on Fe)", "starting_structure": "a measured one from the Crystallography Open Database"}, "ground_state": {"method": "r²SCAN+U+rVV10", "program": "dft", "energy_above_hull_meV_per_atom": 0, "magnetic_order": "ferrimagnetic", "kind_of_order_is_decided_in_this_method": false}, "notes_on_the_results": {"notes": ["The anisotropy is not settled, since the spins' response to spin–orbit coupling comes out unstable. An unstable response may be the method's fault, or the calculated collinear order may be no minimum.", "The remaining notes are on the crystal's structure and ground state.", "The magnetic order is undecided, since the lowest states are too close to rank with confidence.", "The gap depends on the order: in r²SCAN+U+rVV10 and on the same k-points, another state, with opposed spins and no net moment, has a gap that is 0.09 eV wider."]}, "run_times": {"this_calculation": ["r²SCAN single point with force-theorem magnetic anisotropy, stopped by an error, 2 runs (43 atoms, 3×3×3 k-mesh, spin-polarised): 5.5 to 5.6 min each on 16 vCPUs (AMD EPYC).", "r²SCAN single point with force-theorem magnetic anisotropy, stopped by an error (43 atoms, 3×3×3 k-mesh, spin-polarised): 7.6 min on 32 vCPUs (AMD EPYC).", "Together these used 7.0 vCPU-hours."]}}